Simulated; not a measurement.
{"formula": "AlO(OH)", "space_group": "Pnma", "property": "the elastic constants, and the bulk, shear and Young's moduli", "method": {"name": "small strains, starting from the crystal as relaxed in optB88-vdW", "program": "VASP 6.6.1", "run_in": "optB88-vdW", "as_run": ["VASP strained the relaxed crystal, in optB88-vdW."], "in_general": "The cell is strained slightly along each independent direction, its atoms are relaxed, and the elastic constants are read from the stresses, in the ground state's own method and magnetic order. The moduli are Hill's means for a dense polycrystal at 0 K. They say how a perfect crystal gives at first, and nothing of when it yields or breaks. Our DFT code, VASP or ABINIT gives the forces and stresses, and our own scripts fit the constants to them. Outside our DFT code they also relax the atoms, and they correct VASP's stress for its cutoff."}, "notes": ["VASP strained the relaxed crystal, in optB88-vdW."], "values": {"bulk_modulus_in_GPa": 152, "shear_modulus_in_GPa": 115, "Young's_modulus_in_GPa": 276}, "structure": {"cell": {"a": 9.485, "b": 2.864, "c": 4.419}, "sites": [["Al", "4c", 0.144, 0.25, 0.0476], ["O", "4c", 0.3021, 0.25, 0.7925], ["O", "4c", 0.4458, 0.25, 0.3036], ["H", "4c", 0.4107, 0.25, 0.0882]], "relaxed_in": "optB88-vdW", "starting_structure": "a measured one from the Crystallography Open Database"}, "notes_on_the_results": {"notes": ["Elastic constants in GPa (atoms relaxed under strains of about 1%, x along a and y in the plane of a and b): C₁₁ = 325, C₁₂ = 90.7, C₁₃ = 75.1, C₂₂ = 376, C₂₃ = 48.0, C₃₃ = 258, C₄₄ = 93.8, C₅₅ = 118, C₆₆ = 124.", "A polycrystal, by Hill's mean: bulk modulus 152 GPa, shear modulus 115 GPa, Young's modulus 276 GPa, Poisson's ratio 0.20."]}, "run_times": {"this_calculation": ["The learned potential PET-OMat, finite-difference Hessian to precondition DFT's relaxation, 7 runs (16 atoms): 8 to 12 s each on 4 vCPUs, summing to 76 s.", "VASP, optB88-vdW relaxation in a fixed cell for the elastic constants, 7 runs (16 atoms, 160 k-points): from 52 s (2 steps) to 1.9 min (3 steps) on 32 vCPUs, summing to 10 min.", "Together these used 5.6 vCPU-hours."]}}